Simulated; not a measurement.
{"property": "how strain changes a hop's barrier", "host": "zinc-blende GaAs", "formula": "GaAs", "defect": "an interstitial Ni", "symbol": "Ni_i", "method": "Plane-wave PAW DFT, in a supercell of 256 sites with one k-point away from Γ, Gaussian smearing of 0.01 eV and no symmetry, at 0 K and without vibrations, dispersion or spin–orbit coupling. The starts are the lowest form and the highest saddle of the lowest path for long-range travel that a search with elastic bands had found in r²SCAN, without strain and with an older build. r²SCAN relaxed the atoms to 0.005 eV/Å without strain, and to 0.01 at each strain of the series. The saddle, to twice those forces, came from a minimum-mode search that tested its curvature and order once but not its ends, and was mostly followed by relaxations across that mode and our own Newton steps along it. HSE06, PBEsol and DD-r²SCAN each moved the atoms again, without strain. Each method has its own lattice and elastic constants, and its cutoff's middle is 570 eV in r²SCAN, 390 eV in HSE06, 390 eV in PBEsol and 570 eV in DD-r²SCAN. DD-r²SCAN is a dielectric-dependent global hybrid on r²SCAN, whose 8.6% of exact exchange is the inverse of r²SCAN's optical permittivity. Each relaxed cell was searched for lower electronic states, with an open shell's net spin held. A strained one starts from the unstrained structure and magnetic order, so another form may come lower under strain. Dipoles come from the stress less the perfect supercell's, averaged over the defect's own symmetry. Charged formation energies have Kumagai and Oba's correction, with r²SCAN's static permittivity and its slope in the strain. Their dipoles take the band edge's own slope, in place of the program's estimated offset. A barrier is a plain difference of energies.", "known_error": "This kind missed its check against measurements. The main methods missed five measured migration volumes, all small, by 93% of their mean size on average. Only one was in a host with a gap, germanium, where r²SCAN has the right sign but over twice the size. No saddle's anisotropy was checked. A migration volume can depend on the supercell's size, mostly in oxides and Ge. In r²SCAN a larger supercell changed 13 of 77 migration volumes by over 10% and 0.5 Å³, with a median of 19% among those. Ten of them were among the 32 in oxides, and two among the five in Ge.", "definitions": "Strain and stress are positive in tension. The conventional cell's a lies along x and its b in the plane of x and y, and tensors are listed as xx, yy, zz, yz, xz and xy. The elastic dipole is minus the formation energy's slope in the strain, with the atoms' chemical potentials fixed. The relaxation volume is that energy's slope in the pressure, where 1 Å³ is 6.24 meV/GPa. It's the crystal's change of volume at a fixed number of sites. An atom's listed neighbours are only its nearest, and may leave out bonds that are over about a tenth longer. A charged defect's values depend on where its electrons go, and have the Fermi level tied to the valence band's top unless they name the conduction band. Where a strain splits either edge, dipoles and slopes take its mean. The barrier is the saddle's energy over the lowest form's, which needn't lie beside it, and leaves out the defect's formation. The migration dipole is the saddle's less the mean over the lowest form's orientations, and a positive migration volume means that pressure raises the barrier. Under biaxial strain the crystal is a film on the named plane with a free face, and under uniaxial stress a bar along the named direction with free sides, both by linear elasticity. Slopes are for the printed orientation under each equivalent plane or direction. The series takes at each sign the one that lowers the energy most, as if the defect could turn, and does so for the form and the saddle separately, so it gives the easiest copy of this hop, which needn't be enough for long-range travel. The barrier's slopes hold only while a strain splits the lowest form's orientations by less than kT.", "notes": ["Another saddle on the path lay within 0.15 eV of this one, and could become the highest under strain.", "This charge needn't be the stable one at a given Fermi level.", "PBEsol has no value for the saddle, since an atom moved 0.48 Å from r²SCAN's structure."], "host_crystal": {"space_group": "F-43m", "a_b_c_Å": {"r²SCAN": [5.668, 5.668, 5.668], "HSE06": [5.684, 5.684, 5.684], "PBEsol": [5.659, 5.659, 5.659], "DD-r²SCAN": [5.658, 5.658, 5.658]}, "volume_per_atom_Å3": {"r²SCAN": 22.76, "HSE06": 22.95, "PBEsol": 22.66, "DD-r²SCAN": 22.64}, "bulk_modulus_GPa": {"r²SCAN": 72, "HSE06": 72, "PBEsol": 69, "DD-r²SCAN": 75}, "elastic_constants_in_r²SCAN_GPa": {"C11": 117, "C12": 50, "C44": 60}, "band_gap_eV": {"r²SCAN": 0.96, "HSE06": 1.28, "PBEsol": 0.43, "DD-r²SCAN": 1.4}, "gap_under_pressure_meV_per_GPa": {"r²SCAN": 110.7, "HSE06": 117.0, "PBEsol": 107.0, "DD-r²SCAN": 113.3}}, "lowest_form": {"charge": 1, "net_spin_μB": 1, "structure_in_r²SCAN": {"point_group_within_0.04_Å": "m", "in_words": "One Ni lies between the sites, with 3 As at 2.33 to 2.40 Å and 3 Ga at 2.48 to 2.49 Å. The largest moments, in μB, are 0.52 on Ni and 0.12 on As.", "nearest_atoms_Å": ["Ni 0.00 0.00 0.00", "As -0.82 -0.82 2.03", "As 2.08 -0.85 -0.84", "As -0.85 2.08 -0.84", "Ga 0.57 0.57 -2.35", "Ga -2.35 0.62 0.52", "Ga 0.62 -2.35 0.52"]}, "Bader_charges_and_volumes_in_r²SCAN": "Ni +0.11 e and 14.4 Å³; the perfect host's As -0.77 e and 28.9 Å³; the perfect host's Ga +0.77 e and 16.7 Å³", "elastic_dipole_eV": {"r²SCAN": [4.5, 4.5, 5.3, 1.2, 1.2, 1.8], "HSE06": [5.3, 5.3, 5.5, 0.5, 0.5, 0.3], "PBEsol": [3.5, 3.5, 4.8, 1.2, 1.2, 2.7], "DD-r²SCAN": [5.1, 5.1, 5.6, 0.9, 0.9, 1.0]}, "relaxation_volume_Å3": {"r²SCAN": 10.6, "HSE06": 12.0, "PBEsol": 9.1, "DD-r²SCAN": 11.3}, "relaxation_volume_with_the_Fermi_level_at_the_conduction_band_Å3": {"r²SCAN": 28.3, "HSE06": 30.7, "PBEsol": 26.3, "DD-r²SCAN": 29.4}}, "saddle": {"charge": 1, "net_spin_μB": 1, "structure_in_r²SCAN": {"point_group_within_0.04_Å": "m", "in_words": "One Ni lies between the sites, with 3 Ga at 2.46 Å and 3 As at 2.54 to 2.56 Å. The largest moments, in μB, are 0.71 on Ni.", "nearest_atoms_Å": ["Ni 0.00 0.00 0.00", "Ga 1.83 -1.16 1.16", "Ga -1.14 1.89 1.10", "Ga -1.14 -1.10 -1.89", "As 0.31 -2.50 -0.34", "As 0.31 0.34 2.50", "As -2.51 0.34 -0.34"]}, "Bader_charges_and_volumes_in_r²SCAN": "Ni +0.24 e and 13.7 Å³", "elastic_dipole_eV": {"r²SCAN": [2.2, 4.7, 4.7, -0.4, 0.0, 0.0], "HSE06": [4.4, 5.2, 5.2, -0.5, 0.2, -0.2], "DD-r²SCAN": [3.8, 5.2, 5.2, -0.6, 0.0, 0.0]}, "relaxation_volume_Å3": {"r²SCAN": 8.5, "HSE06": 10.9, "DD-r²SCAN": 10.0}, "relaxation_volume_with_the_Fermi_level_at_the_conduction_band_Å3": {"r²SCAN": 26.2, "HSE06": 29.7, "DD-r²SCAN": 28.2}}, "hop": {"largest_moves_between_its_ends": "Ni by (-1.7, 0.0, 1.7) Å", "barrier_eV": {"r²SCAN": 0.23, "HSE06": 0.13, "DD-r²SCAN": 0.17}, "migration_dipole_eV": {"r²SCAN": [-2.6, -0.1, -0.1, -0.4, 0.0, 0.0], "HSE06": [-1.0, -0.2, -0.2, -0.5, 0.2, -0.2], "DD-r²SCAN": [-1.5, -0.1, -0.1, -0.6, 0.0, 0.0]}, "migration_volume_Å3": {"r²SCAN": -2.1, "HSE06": -1.1, "DD-r²SCAN": -1.2}, "slopes_of_the_barrier": {"meV_per_%_of_biaxial_strain": {"(0 0 1), (0 1 0)": {"r²SCAN": 26, "HSE06": 11, "DD-r²SCAN": 15}, "(1 0 0)": {"r²SCAN": -19, "HSE06": -5, "DD-r²SCAN": -11}}, "meV_per_%_of_strain_under_uniaxial_stress": {"[1 1 0], [1 0 -1]": {"r²SCAN": 12, "HSE06": 8, "DD-r²SCAN": 8}, "[1 -1 0], [1 0 1]": {"r²SCAN": 13, "HSE06": 3, "DD-r²SCAN": 7}, "[0 1 1]": {"r²SCAN": -5, "HSE06": 2, "DD-r²SCAN": 1}, "[0 1 -1]": {"r²SCAN": -14, "HSE06": -7, "DD-r²SCAN": -11}}}, "classical_rates_with_an_assumed_prefactor_of_1e13_per_s": {"at_400_°C": "A method's barrier is under 3 kT, so such a rate doesn't apply."}}, "agreement_of_the_methods": "Each of the defect's volumes and slopes has 3 to 4 methods. Of the 10 that aren't close to zero, they agree on every sign, and their range is a median 44% of the largest size.", "series_in_r²SCAN": {"hydrostatic_pressure": {"volume_change_%": [-1.5, 0.0, 1.5], "pressure_GPa": [1.13, 0.0, -1.05], "lowest_form": {"mean_distance_from_Ni_to_its_3_nearest_As_Å": [2.368, 2.376, 2.384]}, "saddle": {"mean_distance_from_Ni_to_its_3_nearest_Ga_Å": [2.452, 2.463, 2.475]}, "barrier_eV": [0.213, 0.227, 0.242]}, "biaxial_strain_on_(0 0 1)_unless_another_is_named": {"strain_%": [-2.0, -1.0, 0.0, 1.0, 2.0], "stress_GPa": [-2.68, -1.29, 0.0, 1.2, 2.31], "volume_change_per_unit_strain": 1.15, "lowest_form": {"plane": ["(0 0 1)", "(0 0 1)", null, "(0 1 0)", "(0 1 0)"], "mean_distance_from_Ni_to_its_3_nearest_As_Å": [2.362, 2.369, 2.376, 2.381, 2.386]}, "saddle": {"plane": ["(0 0 1)", "(0 0 1)", null, "(1 0 0)", "(1 0 0)"], "mean_distance_from_Ni_to_its_3_nearest_Ga_Å": [2.44, 2.453, 2.463, 2.467, 2.471]}, "barrier_eV": [0.173, 0.204, 0.227, 0.214, 0.2]}, "uniaxial_stress_along_[1 1 0]_unless_another_is_named": {"strain_%": [-1.0, 0.0, 1.0], "stress_GPa": [-1.26, 0.0, 1.19], "volume_change_per_unit_strain": 0.56, "lowest_form": {"direction": ["[1 -1 0]", null, "[0 1 1]"], "mean_distance_from_Ni_to_its_3_nearest_As_Å": [2.37, 2.376, 2.377]}, "saddle": {"direction": ["[1 -1 0]", null, "[0 1 -1]"], "mean_distance_from_Ni_to_its_3_nearest_Ga_Å": [2.456, 2.463, 2.463]}, "barrier_eV": [0.236, 0.227, 0.228]}}, "run_times": ["r²SCAN relaxation and search for lower states of the perfect supercell, in the DFT code (256 atoms): 332 s on 32 vCPUs (AMD EPYC).", "r²SCAN relaxation and search for lower states, in the DFT code (257 atoms): 2,202 s on 32 vCPUs (AMD EPYC 9755).", "r²SCAN relaxations and searches for lower states under strain of the perfect supercell, in the DFT code, 7 runs (256 atoms): 586 to 1,171 s each on 32 vCPUs (AMD EPYC).", "r²SCAN relaxations and searches for lower states under strain, in the DFT code (257 atoms): 13,567 s on 32 vCPUs (Intel Xeon 6975P-C).", "r²SCAN saddle search and search for lower states, in the DFT code (257 atoms): 12,675 s on 32 vCPUs (AMD EPYC 9755).", "r²SCAN saddle searches and searches for lower states under strain, in the DFT code, in which at least one calculation stopped for want of memory (257 atoms): 10,002 s on 32 vCPUs (Intel Xeon).", "r²SCAN saddle searches and searches for lower states under strain, in the DFT code (257 atoms): 13,222 s on 32 vCPUs (AMD EPYC).", "HSE06 relaxation and search for lower states of the perfect supercell, in the DFT code (256 atoms): 90 s on one H200.", "HSE06 relaxation and search for lower states, in the DFT code (257 atoms): 267 s on one H100.", "HSE06 saddle search and search for lower states, in the DFT code (257 atoms): 1,266 s on one H100.", "PBEsol relaxation and search for lower states of the perfect supercell, in the DFT code (256 atoms): 171 s on 32 vCPUs (AMD EPYC).", "PBEsol relaxation and search for lower states, in the DFT code (257 atoms): 833 s on 32 vCPUs (AMD EPYC 9755).", "PBEsol saddle search and search for lower states, in the DFT code (257 atoms): 7,640 s on 32 vCPUs (AMD EPYC 9755).", "DD-r²SCAN relaxation and search for lower states of the perfect supercell, in the DFT code (256 atoms): 180 s on one H100.", "DD-r²SCAN relaxation and search for lower states, in the DFT code (257 atoms): 420 s on one H100.", "DD-r²SCAN saddle search and search for lower states, in the DFT code (257 atoms): 2,861 s on one H100."]}